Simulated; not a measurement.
{"formula": "PbTe", "space_group": "Fm-3m", "property": "Raman spectrum", "method": {"name": "harmonic modes at Γ, from force constants by displacements in r²SCAN+rVV10, and Born charges by perturbation theory in r²SCAN", "program": "The DFT code, with our own scripts for the modes and their symmetries", "known_error": "In our tests on 40 insulators, half of 110 measured Raman lines were met within 1.4%, and nine in ten within 7%."}, "notes": ["The vibrations are calculated without spin–orbit coupling, which can shift them with such heavy atoms.", "The remaining notes are on the crystal's structure and ground state.", "The ground state's two gaps alone don't show whether spin–orbit coupling has inverted the bands.", "Without spin–orbit coupling, the gap in r²SCAN+rVV10 of a compound of Pb, Bi or Po can be far wider than the real one, as it is in PbTe and Bi₂Te₃.", "With spin–orbit coupling a gap in r²SCAN+rVV10 is usually too narrow, unless the bands are inverted, so it needn't be nearer the real one than the gap without."], "caution": "The crystal's structure or ground state is in some doubt; see the notes after the results.", "values": {"lines_allowed_by_symmetry": 0, "strongest_line_cm-1": null, "strongest_line_percent_of_area": null, "strongest_line_efficiency_1e-9_per_cm_per_sr": 0, "total_efficiency_1e-9_per_cm_per_sr": 0, "lines": [], "optical_modes_by_where_symmetry_allows_them": {"infrared": "T1u"}, "mean_electronic_permittivity": 23.47}, "measured": ["The measured highest zone-centre phonon that isn't an LO mode is 31.7 cm⁻¹, a transverse optical mode, at 300 K (quoted by Zhang et al., Physical Review B, 2009).", "A measured frequency includes anharmonicity, which a harmonic one leaves out, and a mode that the measurement doesn't see can lie higher.", "Measured: electronic permittivity 33 (300 K).", "Measured: electronic permittivity 32.6 (rock-salt)."], "structure": {"cell": {"a": 6.491}, "sites": [["Pb", "4a", 0, 0, 0], ["Te", "4b", 0.5, 0.5, 0.5]], "relaxed_in": "r²SCAN+rVV10", "starting_structure": "a calculated one from the Materials Project"}, "ground_state": {"method": "r²SCAN+rVV10", "program": "dft", "energy_above_hull_meV_per_atom": 0, "magnetic_order": "none"}, "notes_on_the_results": {"notes": ["There is no first-order Raman line. Weaker scattering by pairs of phonons isn't calculated.", "A separate calculation of its harmonic spectrum, by frozen waves, found no imaginary mode at its own wavevectors.", "The remaining notes are on the crystal's structure and ground state.", "The crystal's relaxation moved far from the starting structure.", "The crystal's relaxation began in space group Pnma with 8 atoms in the primitive cell, and ended within 0.03 Å of the higher symmetry of space group Fm-3m."]}, "run_times": {"this_property": ["r²SCAN+rVV10 finite-difference Γ-point phonons with their ground state (2 atoms, 7×7×7 k-mesh): 12 s on 4 vCPUs (AMD EPYC).", "r²SCAN+rVV10 finite-difference Γ-point phonons with their ground state (2 atoms, 11×11×11 k-mesh): 10 s on 16 vCPUs (AMD EPYC).", "r²SCAN DFPT permittivity and Born charges with their ground state (2 atoms, 7×7×7 k-mesh, 11×11×11 k-mesh for the density and further k-points of its own for the field's response): 34 s on 4 vCPUs (AMD EPYC).", "Together these used 5.7 vCPU-minutes."]}}